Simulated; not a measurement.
{"formula": "Mg3Sb2", "space_group": "P-3m1", "property": "point defect", "of": {"defect": "interstitial Sb"}, "method": {"name": "DD-RSH-CAM supercell at one k-point, with the atoms held where r²SCAN+rVV10 left them after a search in PBEsol, and corrected for its size", "program": "VASP 6.6.1, with our DFT code for the band gap and the permittivities, and pydefect 0.10.1 for the correction", "known_error": "This sort of defect wasn't checked systematically, but donors' levels deeper than 0.1 eV were 0.4 eV from measured ones on average, and anion vacancies' 0.2 eV."}, "notes": ["Charges from −1 to −3 were calculated, in a supercell of 50 atoms whose images lie 10.7 Å apart. There, at one mean-value k-point, away from Γ, VASP relaxed ten defect structures with PBEsol, and then, with r²SCAN+rVV10, the best at each charge that the defect held. A relaxation stops, often at its first step in the second functional, once it is predicted to gain under 4 meV more in the first or 8 meV in the second, and that gain is counted. One that runs out of steps may have up to 50 meV left. The size correction (after Kumagai and Oba) uses a static permittivity of 25 to 27 by axis.", "Only its likeliest places were calculated, so a lower one may have been missed. Only the nearest neighbours are listed, so longer bonds may be left out.", "The remaining notes are on the crystal's structure and ground state.", "A real form can lie above another if it is made at high pressure or temperature. DFT can also misrank two forms, as r²SCAN puts rutile above anatase, and hcp Co above bcc.", "Without spin–orbit coupling, a narrow gap in r²SCAN+rVV10 of a compound of Sb, Te, Hg or Tl can be too wide as well as too narrow.", "With spin–orbit coupling a gap in r²SCAN+rVV10 is usually too narrow, so it needn't be nearer the real one than the gap without."], "caution": "Some of these results are doubtful; see the notes after them.", "structure": {"cell": {"a": 4.554, "c": 7.216}, "sites": [["Mg", "1a", 0, 0, 0], ["Mg", "2d", "1/3", "2/3", 0.3666], ["Sb", "2d", "1/3", "2/3", 0.7721]], "relaxed_in": "r²SCAN+rVV10", "starting_structure": "a measured one from the Crystallography Open Database"}, "values": {"host_band_gap_eV": 0.62, "stable_charges": null, "transition_levels": [{"charges": "0/-1", "above_valence_band_eV": null, "below_conduction_band_eV": null}]}, "ground_state": {"method": "r²SCAN+rVV10", "program": "our DFT code", "energy_above_hull_meV_per_atom": 7, "magnetic_order": "none"}, "notes_on_the_results": {"notes": ["VASP then ran DD-RSH-CAM on one of the defect's structures and on the perfect cell, with the atoms held. Those are the states that were stable in r²SCAN or might become so, and the hybrid hasn't tested any other charge. The valence-band top is the perfect cell's highest level, moved by r²SCAN's step from its k-point to the true top, and the gap of 0.6 eV is DD-RSH-CAM's by our DFT code. These values leave out spin–orbit coupling, which narrows the ground state's gap by 0.12 eV. DD-RSH-CAM's share of exact exchange falls from 100% at short range to 9% at long range, which is the inverse of the crystal's electronic permittivity, and is half way between at 0.4 Å.", "The study in r²SCAN has these doubts. A separate search, for the crystal's doping limits, found this defect lower, with a formation energy at the valence-band top of 1.79 eV at a charge of +1. So which charges are stable isn't settled, nor is any level or energy that this undercuts. The hybrid ran only on its structures, so a level beside a charge of +1, 0 and −1 isn't settled here either.", "As the Fermi level rises through the gap, the defect's charge seems to go from 0 to −1. (0/−1) is shallow: no supercell had that charge, and a hydrogen-like model with a calculated band mass of 0.26 free-electron masses binds it by under 0.01 eV. No positive state was found to be stable in the gap.", "Counting from the valence-band top, the study from r²SCAN+rVV10's energies, in HSE06's gap of 0.6 eV, has (0/−1) shallow, under 0.01 eV from the valence-band top by a hydrogen-like model. Not all of that study's levels are settled.", "At a charge of −1, it has 4 Mg at 2.70 to 2.81 Å and 1 Sb at 2.77 Å, and one Sb atom has moved 1.4 Å away from it.", "No run was made at a charge of 0, so a deeper state there isn't ruled out. No run was made at a positive charge, since the search stops where PBEsol shows no level of the defect's own for more holes, so such a state isn't ruled out.", "The remaining notes are on the crystal's structure and ground state.", "The crystal lies 7 meV per atom above another structure of this formula, one from the Materials Project in space group Ia-3."]}, "run_times": {"this_property": ["Our DFT code, r²SCAN DFPT permittivity and Born charges with their ground state (5 atoms, 144 k-points, 1,152-point k-mesh for the density and further k-points of its own for the field's response): 1.8 min on 4 vCPUs (AMD EPYC).", "Our DFT code, RPA@r²SCAN dielectric matrix at one q-point with its ground state (5 atoms, 9 k-points, 1,163 empty bands, 150 eV screening cutoff): 12 s on 16 vCPUs (AMD EPYC).", "Our DFT code, DD-RSH-CAM single point (5 atoms, 144 k-points): 24 s on 16 vCPUs (AMD EPYC).", "Our DFT code, DD-RSH-CAM's screened stand-in single point with band energies (5 atoms, 144 k-points, bands at 2 k-points): 30 s on 16 vCPUs (AMD EPYC).", "Our DFT code, r²SCAN single point, 2 runs (5 atoms): 3 s (100 k-points) and 4 s (320 k-points) on 4 vCPUs (AMD EPYC).", "Our DFT code, r²SCAN single point with band energies, 4 runs (5 atoms): from 4 s (240 k-points, bands at 12 k-points) to 7 s (240 k-points, bands at 118 k-points) on 4 vCPUs (AMD EPYC), summing to 23 s.", "Our DFT code, HSE06 single point with band energies (5 atoms, 144 k-points, bands at 2 k-points): 33 s on 16 vCPUs (AMD EPYC).", "Our DFT code, r²SCAN DFPT Γ-point phonons, permittivity and Born charges with their ground state (5 atoms, 144 k-points, 1,152-point k-mesh for the density and further k-points of its own for the field's response): 46 s on 16 vCPUs (AMD EPYC).", "pydefect, finite-size charge corrections, 12 runs: 2 to 3 s each on 4 vCPUs (AMD EPYC), summing to 31 s.", "Its runs, timed or not, include those on the perfect crystal, and the semilocal search for the defect's structures."]}}